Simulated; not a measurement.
{"formula": "Ba4SrIn6", "space_group": "P-6m2", "property": "magnetic moments under pressure", "method": {"name": "r²SCAN, from cells of slightly less and more volume with the shape and atoms relaxed, at 0 K", "program": "dft", "known_error": "In our tests of r²SCAN on three strongly magnetic metals, the net moment's fall with pressure was within 12% of the measured one in two of them, but three times too small in YFe₂, and in 29 crystals whose d ln m/d ln V was 1 or more, another meta-GGA found no magnetic order in half, and typically differed by a factor of two in the rest."}, "caution": "The crystal's structure or ground state is in some doubt; see the notes after the results.", "structure": {"cell": {"a": 6.348, "c": 11.373}, "sites": [["Ba", "2g", 0, 0, 0.3242], ["Ba", "2h", "1/3", "2/3", 0.1963], ["Sr", "1e", "2/3", "1/3", 0], ["In", "1a", 0, 0, 0], ["In", "2i", "2/3", "1/3", 0.2972], ["In", "3k", 0.4915, 0.5085, 0.5]], "relaxed_in": "r²SCAN", "starting_structure": "a calculated one from the Open Quantum Materials Database"}, "values": {"log_moment_slope_with_log_volume": 0.57, "hydrostatic_bulk_modulus_GPa": 28.4}, "ground_state": {"method": "r²SCAN", "program": "dft", "energy_above_hull_meV_per_atom": 45, "magnetic_order": "antiferromagnetic"}, "notes_on_the_results": {"notes": ["With 2% less and more volume (steps of 0.02 in ln V), and the shape and atoms relaxed, in the same magnetic order, the pressure changes by +0.59 and −0.54 GPa, which is a bulk modulus of 28.4 GPa. Each 1% of volume changes a by 0.36% and c by 0.28%.", "The integral of the spin density's size, which is 0.07 μB per atom, changes by −1.02% when squeezed and by +1.25% when stretched, so d ln m/d ln V is 0.57.", "The remaining notes are on the crystal's structure and ground state.", "Only some starts reach its moments, and DFT often gives such a metal moments that the real one lacks, so this one's may not be real."]}, "run_times": {"this_property": ["r²SCAN relaxation in a fixed cell, 5 runs (22 atoms, 192 k-points, spin-polarised): from 64 s (2 steps) to 1.9 min (3 steps) on 16 vCPUs, summing to 7.8 min."]}}